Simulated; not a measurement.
{"film": "organosilicate glass (SiCOH) with two methyl groups to three Si", "gas": "CO₂", "method": "Plane-wave PAW DFT in VASP 6.6.1, at Γ, in fixed periodic cells with one neutral molecule or atom of the gas. The learned potential PET-MAD-S 1.6, with D3, proposed the sites and paths, and chose the optimiser's steps. Any structure here was then relaxed on r²SCAN+rVV10's own forces, with a cutoff of 400 eV and VASP's standard PAW datasets for most non-metals. Those settings also gave the vibrations, and leave multiple bonds such as N₂'s about 1% too long. Energies are single points at those structures, with more accurate datasets and a cutoff of 600 eV, in r²SCAN+rVV10, rev-vdW-DF2, PBE0-D3(BJ) and r²SCAN. The last lacks long-range dispersion, and any of them may prefer another site or path than the first's. Spin is assumed to be absent. Energies have no zero-point or thermal term, unless they say so.", "cells": "The film is modelled by 5 periodic cells, with no surface, which were chosen from 12 for a low energy and a wide gap. Each was built from chosen groups, with no dangling bond, by Wooten, Winer and Weaire's bond switching on our own rough springs, at a chosen 1.45 g/cm³, so its chemistry is assumed, and a deposited film has more defects. The learned potential PET-MAD-S 1.6 then relaxed each, with or without a brief anneal, and kept whichever of 50 or more local disturbances lowered it, and r²SCAN+rVV10 relaxed it to zero stress. This case tried 5 of them, with their atoms relaxed again in VASP.", "check_against_measurements": "This case has no verdict of its own. r²SCAN+rVV10's medians, with zero-point energy, were compared with measurements by marks that were set beforehand. For He, Ne, H₂, O₂, Ar and N₂ in plain, melt-quenched amorphous SiO₂ they're 0.07 eV from silica glass's heats of solution on average, and five bind too strongly. That passes the mark of 0.1 eV, but is 64% of their mean size, so it shows little more than that they're small. SiO₂ of ordinary density that was built by bond switching does the same.", "known_errors": "These are in r²SCAN+rVV10, with percentages of the values' mean size. A case's cells scatter by 0.12 eV (33%) on average, as a standard deviation, so a median of five is itself rough. In cells of 22 films, nearly all of light elements, eight k-points, relaxing at the final settings, or single points in a second code (our DFT code) each moved the value by at most 0.006 eV (under 2%) on average, as did eight copies of the cell with one molecule, in the learned potential. A harder search from another seed found a site more than 0.05 eV lower in 1 of 30 cells, by 0.38 eV (57% of that one).", "film_alone": {"atoms_in_a_cell": {"Si": 27, "C": 18, "O": 45, "H": 54}, "density_g_per_cm3": 1.61, "median_gap_at_Γ_eV": {"r²SCAN+rVV10": 6.12, "rev-vdW-DF2": 5.34, "PBE0-D3(BJ)": 7.88, "r²SCAN": 6.26}}, "definitions": "A cell's energy of solution is that of moving one molecule or atom from the vacuum to the lowest site found in that cell, and is negative where it binds. The gas has to stay whole, with no new covalent bond, though it may bind to a metal's ion, and H₂O, NH₃, HF and H₂ to any cation. The potential relaxed it from dozens of starts in each cell, and r²SCAN+rVV10 from the lowest few of those. A real film also has rare sites that cells so small lack, which could hold the first of a gas more tightly. The gas's vibrations are harmonic, with the film held. One whose force constant is negative or under 0.05 eV/Å² is listed as soft, and is raised to that wherever it's used. The film's strain energy is that of its atoms as they stand, with the gas taken away, minus the relaxed film's. Two of the film's atoms count as bonded up to 0.33 Å beyond their covalent radii's sum, but not a metal to a metal, Si or Ge, nor two cations that only share an edge. A bond is listed as broken or made only if their distance also changes by more than 0.5 Å.", "cells_with_a_value": 5, "free_gas_in_r²SCAN+rVV10": {"bonds_Å": [1.168, 1.168], "wavenumbers_per_cm": [650, 650, 1350, 2420]}, "median_energy_of_solution_eV": {"r²SCAN+rVV10": -0.4, "rev-vdW-DF2": -0.28, "PBE0-D3(BJ)": -0.3, "r²SCAN": -0.1}, "methods_with_dispersion_agree": {"on_the_sign": true, "spread_eV": 0.12, "as_a_percent_of_r²SCAN+rVV10's": 30}, "r²SCAN+rVV10's_median_with_the_gas's_zero-point_energy_eV": -0.38, "by_cell": {"cell 1": {"energy_above_the_free_gas_eV": {"r²SCAN+rVV10": -0.32, "rev-vdW-DF2": -0.23, "PBE0-D3(BJ)": -0.26, "r²SCAN": -0.05}, "r²SCAN+rVV10": {"zero-point_energy_above_the_free_gas's_eV": 0.03, "gas's_wavenumbers_per_cm": [60, 80, 90, 110, 120, 630, 640, 1360, 2410], "gas's_bonds_Å": [1.168, 1.169], "nearest_contacts_Å": "O···H 2.51, O···H 2.54, O···H 2.58, O···H 2.64, O···H 2.72, O···H 2.72", "gas's_Bader_charge": -0.03, "from_its_centre_to_the_untouched_film's_nearest_atom_Å": 2.6, "film's_largest_move_Å": "H 0.63", "film's_strain_energy_eV": 0.06, "film's_bonds_changed": "none", "gas's_atoms_from_its_centre_Å": "C 0.01 0.01 0.00; O -0.01 -0.25 1.14; O 0.00 0.24 -1.14", "film's_atoms_within_4_Å_of_that_centre": "H -2.31 -0.81 -1.03; H 1.48 -1.89 -1.65; O 0.55 2.89 0.65; H 2.19 -1.85 1.25; H -2.33 0.13 2.19; C -2.84 -1.56 -0.42; O 3.25 0.28 -0.20; H -2.18 -2.42 -0.29; H -3.05 -1.11 0.55; H -1.99 2.25 -1.47; H 1.12 0.87 3.09; H -0.39 2.80 -1.98; C -1.30 3.10 -1.46; C 2.55 -1.84 -1.91; Si -0.86 3.60 0.26; Si 3.27 -0.17 -1.77; O 2.47 0.94 -2.65; H 0.49 -0.92 -3.62; H 1.17 -2.75 2.40; Si 1.66 2.94 1.83; O -1.94 3.06 1.35; C 2.20 -2.63 2.02"}}, "cell 2": {"energy_above_the_free_gas_eV": {"r²SCAN+rVV10": -0.48, "rev-vdW-DF2": -0.42, "PBE0-D3(BJ)": -0.43, "r²SCAN": -0.21}, "r²SCAN+rVV10": {"zero-point_energy_above_the_free_gas's_eV": 0.02, "gas's_wavenumbers_per_cm": [40, 60, 80, 90, 100, 630, 640, 1350, 2410], "gas's_bonds_Å": [1.168, 1.17], "nearest_contacts_Å": "O···H 2.63, O···H 2.74, O···H 2.84, C···O 2.94, C···O 3.02, O···H 3.04", "gas's_Bader_charge": -0.02, "from_its_centre_to_the_untouched_film's_nearest_atom_Å": 2.54, "film's_largest_move_Å": "H 0.29", "film's_strain_energy_eV": 0.02, "film's_bonds_changed": "none", "gas's_atoms_from_its_centre_Å": "C 0.00 0.01 0.00; O 0.89 0.54 -0.53; O -0.89 -0.54 0.53", "film's_atoms_within_4_Å_of_that_centre": "H -1.35 -1.27 -2.08; O 0.84 0.69 2.74; O -1.79 2.43 -0.11; H 0.31 -1.72 -2.49; O 2.04 -1.49 2.05; C -0.69 -1.57 -2.90; H -1.15 -3.16 0.57; O -0.40 2.87 2.11; O 2.43 -2.70 -0.25; Si -0.31 1.72 3.25; Si 1.63 -0.59 3.33; Si 3.16 -1.89 0.97; O -2.98 1.27 -2.12; O -1.72 0.96 3.35; O 0.22 0.95 -3.78; Si -1.58 3.41 1.17; O 3.89 -0.58 0.38"}}, "cell 3": {"energy_above_the_free_gas_eV": {"r²SCAN+rVV10": -0.4, "rev-vdW-DF2": -0.28, "PBE0-D3(BJ)": -0.3, "r²SCAN": -0.1}, "r²SCAN+rVV10": {"zero-point_energy_above_the_free_gas's_eV": 0.03, "gas's_wavenumbers_per_cm": [60, 80, 100, 110, 120, 630, 640, 1360, 2410], "gas's_bonds_Å": [1.167, 1.169], "nearest_contacts_Å": "O···H 2.45, O···H 2.65, O···H 2.88, C···O 2.93, O···O 2.97, O···H 3.00", "gas's_Bader_charge": -0.02, "from_its_centre_to_the_untouched_film's_nearest_atom_Å": 2.53, "film's_largest_move_Å": "H 0.45", "film's_strain_energy_eV": 0.06, "film's_bonds_changed": "none", "gas's_atoms_from_its_centre_Å": "C 0.00 0.00 0.00; O 0.85 0.80 0.09; O -0.85 -0.79 -0.09", "film's_atoms_within_4_Å_of_that_centre": "H -2.61 0.88 -0.42; H 0.26 -1.66 -2.33; O -0.73 1.31 -2.52; H 0.14 -1.55 2.72; H -1.38 -0.65 2.74; O 1.90 -2.56 -0.50; O 3.30 -0.70 0.84; C -0.92 -1.61 3.00; O -1.22 3.12 1.15; C 0.07 -1.30 -3.35; Si -1.20 0.02 -3.40; H -1.38 -2.39 2.40; C -3.20 1.79 -0.37; Si 3.33 -1.86 -0.30; O -2.66 -0.43 -2.83; O 2.97 1.33 -2.22; Si -0.46 2.90 -2.65; Si -2.18 3.30 -0.15; O 1.32 3.22 1.89; H 1.02 -0.92 -3.75"}}, "cell 4": {"energy_above_the_free_gas_eV": {"r²SCAN+rVV10": -0.39, "rev-vdW-DF2": -0.26, "PBE0-D3(BJ)": -0.3, "r²SCAN": -0.08}, "r²SCAN+rVV10": {"zero-point_energy_above_the_free_gas's_eV": 0.03, "gas's_wavenumbers_per_cm": [80, 80, 100, 140, 150, 620, 640, 1350, 2410], "gas's_bonds_Å": [1.168, 1.169], "nearest_contacts_Å": "O···H 2.55, C···O 2.73, C···O 2.76, O···H 2.82, O···H 2.88, O···H 2.89", "gas's_Bader_charge": -0.03, "from_its_centre_to_the_untouched_film's_nearest_atom_Å": 2.52, "film's_largest_move_Å": "H 1.73", "film's_strain_energy_eV": 0.07, "film's_bonds_changed": "none", "gas's_atoms_from_its_centre_Å": "C 0.00 0.00 0.00; O 0.69 -0.10 -0.93; O -0.70 0.10 0.93", "film's_atoms_within_4_Å_of_that_centre": "O 1.97 1.56 1.09; O -0.81 -2.64 0.04; H -2.84 -0.04 -0.99; O -1.16 2.77 -0.28; H 2.94 -1.07 -0.19; H -2.13 0.94 -2.29; C -2.92 0.92 -1.53; O -1.21 -2.08 -2.51; Si -2.73 2.34 -0.37; Si -1.68 -3.01 -1.30; Si 0.22 -3.59 0.88; Si 3.47 1.19 0.53; Si 1.48 2.99 1.69; C 3.74 -0.60 0.39; H -2.19 -1.31 2.86; O 0.14 -0.21 -3.83; O 0.47 0.44 3.81; Si -0.02 3.79 -0.77; O 0.72 3.21 -2.07; O 1.69 -3.51 0.23; O 0.27 2.81 2.72; O 0.30 -3.12 2.41; H 3.13 0.08 -2.46"}}, "cell 5": {"energy_above_the_free_gas_eV": {"r²SCAN+rVV10": -0.45, "rev-vdW-DF2": -0.33, "PBE0-D3(BJ)": -0.35, "r²SCAN": -0.14}, "r²SCAN+rVV10": {"zero-point_energy_above_the_free_gas's_eV": 0.03, "gas's_wavenumbers_per_cm": [60, 70, 90, 100, 160, 630, 640, 1350, 2410], "gas's_bonds_Å": [1.166, 1.171], "nearest_contacts_Å": "O···H 2.66, O···H 2.82, O···O 2.86, O···H 2.90, C···H 2.91, O···O 2.93", "gas's_Bader_charge": -0.02, "from_its_centre_to_the_untouched_film's_nearest_atom_Å": 2.65, "film's_largest_move_Å": "H 0.49", "film's_strain_energy_eV": 0.04, "film's_bonds_changed": "none", "gas's_atoms_from_its_centre_Å": "C 0.00 -0.01 0.01; O -0.44 0.52 0.95; O 0.44 -0.52 -0.95", "film's_atoms_within_4_Å_of_that_centre": "H -0.10 2.70 -1.04; H 1.62 2.31 -0.80; O -2.88 -0.61 -0.02; H -1.74 0.91 -2.21; O 2.31 0.04 1.86; O -1.36 -2.54 0.77; H 0.66 2.91 0.54; C 0.82 3.01 -0.53; Si -2.86 -1.96 0.84; C -2.66 1.45 -1.95; H -2.39 2.36 -1.40; O 0.73 -1.57 3.23; O 3.09 -1.99 0.32; Si 1.65 -0.23 3.31; O 1.02 -3.51 0.64; Si 3.56 -0.59 1.01; O 3.85 0.50 -0.17; H 1.58 -2.69 -2.33; Si -3.78 0.35 -0.97; O 0.66 0.97 3.77; Si -0.44 -3.78 1.23"}}}, "run_times": ["r²SCAN+rVV10 relaxation and vibrations of the free gas, in VASP (3 atoms): 608 s on 16 vCPUs (Intel Xeon).", "single points in r²SCAN+rVV10, then rev-vdW-DF2, then r²SCAN, then PBE0-D3(BJ), in VASP, 16 runs (3 to 147 atoms): 222 to 2,562 s each on 16 vCPUs (AMD EPYC, Intel Xeon).", "r²SCAN+rVV10 relaxation of the film alone, in VASP, 12 runs (144 atoms): 234 to 1,619 s each on 16 vCPUs (AMD EPYC, Intel Xeon).", "the search for sites and paths with the learned potential PET-MAD-S 1.6, 5 runs (147 atoms): 5,560 to 10,951 s each on 16 vCPUs (AMD EPYC).", "r²SCAN+rVV10 relaxation of the gas at a site, in VASP, 20 runs (147 atoms): 284 to 1,290 s each on 16 vCPUs (AMD EPYC, Intel Xeon).", "r²SCAN+rVV10 search for the saddle at a top, in VASP, 32 runs (147 atoms): 490 to 2,197 s each on 16 vCPUs (AMD EPYC, Intel Xeon).", "r²SCAN+rVV10 relaxations from both sides of the highest top, in VASP, 6 runs (147 atoms): 764 to 1,289 s each on 16 vCPUs (AMD EPYC, Intel Xeon).", "single points in r²SCAN+rVV10, in VASP, 10 runs (144 atoms): 308 to 502 s each on 16 vCPUs (AMD EPYC, Intel Xeon).", "r²SCAN+rVV10 vibrations of the gas in the held film, in VASP, 10 runs (147 atoms): 863 to 2,135 s each on 16 vCPUs (AMD EPYC, Intel Xeon)."]}